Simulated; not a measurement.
{"formula": "K2Hg2PtCl8", "space_group": "C2/m", "property": "refractive index and optical absorption", "method": {"name": "r²SCAN with spin–orbit coupling, by independent particles, with the shift that would give HSE06's gap without the coupling, and without excitons, local fields or phonons", "program": "dft", "known_error": "In our tests it missed 15 measured gaps of compounds of Tl, Pb or Bi by 0.4 eV on average, mostly too low, and eight refractive indices were 4% too high."}, "notes": ["Each transition is smeared by 0.1 eV, which limits how well an onset is placed.", "If this gap lies between the filled and the empty d levels of Pt, excitations within that shell can absorb light far below it.", "The onsets share the error of HSE06's gap. We have no test on such crystals, and in our tests on nine compounds of Pd, Pt or Ir without moments, none an oxide, fluoride or chloride, HSE06 missed the measured gap by 0.3 eV on average, either way.", "The remaining notes are on the crystal's structure and ground state.", "In our tests on compounds of Rh, Ir, Pd, Pt or Au with oxygen or a halogen, the gap in r²SCAN+rVV10 was typically 30 to 50% narrower than HSE06's, which may itself be too wide.", "With spin–orbit coupling a gap in r²SCAN+rVV10 is usually too narrow, so it needn't be nearer the real one than the gap without."], "caution": "The crystal's structure or ground state is in some doubt; see the notes after the results.", "values": {"refractive_index_at_long_wavelengths": 1.89, "electronic_permittivity": 3.57, "refractive_index_at_589_nm": 1.94, "refractive_index_at_589_nm_by_polarisation": {"along b": 1.87, "at 17° from c": 1.88, "at 35° from a": 2.07}, "birefringence_at_long_wavelengths": 0.186, "birefringence_at_589_nm": 0.2, "abbe_number": 22, "onset_of_direct_absorption_at_1_per_μm_eV": 3.11, "onset_above_band_gap_eV": 0.23, "onset_of_direct_absorption_at_10_per_μm_eV": 5.33, "direct_absorption_at_589_nm_per_μm": 0, "efficiency_of_an_ideal_solar_cell_0.5_μm_thick_by_direct_absorption_percent": 3.2}, "structure": {"cell": {"a": 11.159, "b": 6.585, "c": 9.638, "beta": 108.18}, "sites": [["K", "4i", 0.3967, 0, 0.1678], ["Hg", "4i", 0.1334, 0, 0.4032], ["Pt", "2a", 0, 0, 0], ["Cl", "4i", 0.0878, 0, 0.6911], ["Cl", "4i", 0.3539, 0, 0.5003], ["Cl", "8j", 0.1359, 0.244, 0.1331]], "relaxed_in": "r²SCAN+rVV10", "starting_structure": "a calculated one, made by putting other elements into a structure from the Materials Project or the Crystallography Open Database and relaxing it with the learned potential PET-OMat"}, "ground_state": {"method": "r²SCAN+rVV10", "program": "dft", "energy_above_hull_meV_per_atom": 12, "magnetic_order": "none"}, "notes_on_the_results": {"notes": ["Every transition is moved up by 1.04 eV, which without the coupling would make the least direct gap 3.35 eV, as in HSE06. The coupling narrows r²SCAN's least direct gap by 0.33 eV, to 1.97 eV, which the shift makes 3.02 eV. It narrows r²SCAN's band gap by 0.33 eV, and the same change turns the 3.22 eV in HSE06 into 2.89 eV.", "Some polarisation reaches 1 per μm at 3.06 eV, and at 3.92 eV all of them do, a spread of 0.87 eV. The first polarisation lies at 16° from c and the last along b, 90° apart.", "Up to 10 eV, the mean ε₂, smoothed by 0.1 eV, has peaks of 0.40 at 3.4 eV, 4.5 at 7.0 eV and 4.1 at 8.2 eV.", "Sunlight (AM1.5G) offers 2.5 mA/cm² above the band gap of 2.89 eV, of which a film 500 nm thick on a mirror, with no reflection at its front, absorbs 1.4 by direct transitions. With only the radiative loss of a perfect absorber with that gap, a film's efficiency would be 3.2%.", "Without the coupling, by the same functional and shift, absorption would reach 1 per μm at 3.46 eV, which is 0.24 eV above its band gap of 3.22 eV; the spread between polarisations would be 0.59 eV; the index at 589 nm would be 1.94; the Abbe number would be 24.5; a film's efficiency would be 1.4%.", "The remaining notes are on the crystal's structure and ground state.", "The crystal's strongest bonds, judged by their lengths, formed layers before its relaxation, and now form a three-dimensional network."]}, "run_times": {"this_property": ["r²SCAN single point, 2 runs (13 atoms): 11 s (30 k-points) and 29 s (120 k-points) on 4 vCPUs (Intel Xeon).", "r²SCAN single point with band energies (13 atoms, 30 k-points, bands at 77 k-points): 15 s on 16 vCPUs (Intel Xeon).", "r²SCAN single point with band energies (13 atoms, 30 k-points, bands at 42 k-points): 25 s on 4 vCPUs (Intel Xeon).", "HSE06 single point with band energies (13 atoms, 30 k-points, bands at 8 k-points): 25 s on 16 vCPUs (Intel Xeon).", "r²SCAN+SOC single point with band energies (13 atoms, 30 k-points, with a search for the band edges over many further k-points): 32 s on 16 vCPUs (Intel Xeon).", "r²SCAN+SOC single point with independent-particle optics (13 atoms, 30 k-points, 810-point k-mesh for the optics, 264 bands): 10 min on 16 vCPUs (Intel Xeon).", "r²SCAN single point with independent-particle optics (13 atoms, 30 k-points, 810-point k-mesh for the optics, 132 bands): 54 s on 16 vCPUs (Intel Xeon).", "r²SCAN single point with independent-particle optics (13 atoms, 63 k-points, 132 bands, k·p interpolation between the k-points): 90 s on 4 vCPUs (Intel Xeon).", "Together these used 3.5 vCPU-hours."]}}